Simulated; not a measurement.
{"formula": "Na8As2Po", "space_group": "Immm", "property": "refractive index and optical absorption", "method": {"name": "r²SCAN+rVV10 by independent particles, moved to HSE06's gap, without excitons, local fields, phonons or spin–orbit coupling", "program": "dft", "known_error": "In our tests on 54 crystals with direct gaps over 1.2 eV, it missed the refractive index measured below the gap by 3% on average, while Abbe numbers were about a quarter too high, and absorption near the edge was often only half the measured."}, "notes": ["If p, d or f levels of Po form a band edge, spin–orbit coupling mixes them, which can shrink the spread between polarisations.", "The remaining notes are on the crystal's structure and ground state.", "Nearly all the compounds of Po from which the hull is built are copies of like elements' compounds, so a missing competing phase is likelier than usual."], "caution": "Some of these results are doubtful; see the notes after them.", "structure": {"cell": {"a": 4.923, "b": 7.455, "c": 14.964}, "sites": [["Na", "4g", 0, 0.3047, 0], ["Na", "4i", 0, 0, 0.1693], ["Na", "8l", 0, 0.2215, 0.3357], ["As", "4j", 0.5, 0, 0.3192], ["Po", "2b", 0, 0.5, 0.5]], "relaxed_in": "r²SCAN+rVV10", "starting_structure": "a guess, made by putting other elements into another crystal's structure, with its cell estimated from like compounds, by learned potentials and a fit to DFT's volumes"}, "values": {"refractive_index_at_long_wavelengths": 2.69, "electronic_permittivity": 7.23, "refractive_index_at_589_nm": 3.01, "refractive_index_at_589_nm_by_polarisation": {"along a": 2.94, "along b": 3.05, "along c": 3.04}, "birefringence_at_long_wavelengths": 0.104, "birefringence_at_589_nm": 0.115, "abbe_number": null, "onset_of_direct_absorption_at_1_per_μm_eV": 0.94, "onset_above_band_gap_eV": 0.25, "onset_of_direct_absorption_at_10_per_μm_eV": 2.35, "direct_absorption_at_589_nm_per_μm": 7.4, "efficiency_of_an_ideal_solar_cell_0.5_μm_thick_by_direct_absorption_percent": 19.1}, "ground_state": {"method": "r²SCAN+rVV10", "program": "dft", "energy_above_hull_meV_per_atom": 17, "magnetic_order": "none"}, "notes_on_the_results": {"notes": ["Every transition is moved up by 0.09 eV, which makes the least direct gap 0.74 eV, as in HSE06. The band gap in HSE06 is 0.69 eV, and without phonons nothing is absorbed between the two.", "The transition across r²SCAN+rVV10's least direct gap, at Γ, is allowed: its Kane energy 2|p|²/m is 1.55 eV, as a mean over polarisations (4.7 along a, 0.00 along b and 0.00 along c).", "Some polarisation reaches 1 per μm at 0.79 eV, and at 1.07 eV all of them do, a spread of 0.28 eV. By axis, it is first reached at 0.79 eV along a, 0.93 eV along b and 1.07 eV along c.", "Up to 8 eV, the mean ε₂, smoothed by 0.1 eV, has peaks of 11 at 3.2 eV and 8.4 at 5.2 eV.", "Light of 589 nm lies above the direct gap, so the index there is the real part of a complex one, which we haven't tested and which can change fast with the wavelength. The mean index rises by 0.4619 from 656 to 486 nm, for an Abbe number of 4.4, which doesn't count, since the crystal absorbs at or near those wavelengths.", "Sunlight (AM1.5G) offers 61.0 mA/cm² above the band gap of 0.69 eV, of which a film 500 nm thick on a mirror, with no reflection at its front, absorbs 51.1. With only the radiative loss of a perfect absorber with that gap, a film's efficiency would be 19.1%.", "Spin–orbit coupling, which is left out, narrows the least direct gap by 0.08 eV, and may move the onsets by as much.", "The onsets share the error of HSE06's gap. In our tests on 27 semiconductors to which it gave under 1 eV, HSE06 missed the measured gap by 0.2 eV on average.", "The remaining notes are on the crystal's structure and ground state.", "Spin–orbit coupling narrows the gap in r²SCAN+rVV10 little, if at all. In our tests on such compounds of Pb, Bi or Po, that gap was typically 20 to 30% narrower than HSE06's, which may itself be too wide."]}, "run_times": {"this_property": ["HSE06 single point with band energies (11 atoms, 72 k-points, bands at 2 k-points): 42 s on 16 vCPUs (Intel Xeon).", "r²SCAN+rVV10 single point with independent-particle optics, 2 runs (11 atoms, 135 k-points): 32 s (1 k-point for the optics, 17 empty bands) and 5.5 min (51 empty bands, k·p interpolation between the k-points) on 4 vCPUs (Intel Xeon).", "Together these used 35 vCPU-minutes."]}}